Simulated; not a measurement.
{"what": "Modifying a surface, as before an etch: added HBr, on bare hexagonal La₂O₃(0001)", "coverage": "7 HBr molecules in the cell, which is 5.8 per nm², or 7/9 for each (1×1) cell of the unreconstructed face", "series": "The coverage changes, through 1, 2, 4, 7, 9 and 14 in the cell.", "method": "Plane-wave PAW DFT in our DFT code, with a smooth cutoff centred on 570 eV, a Γ-centred 2×2 mesh, a dipole correction, and Gaussian smearing of 0.02 eV, extrapolated to zero. Slabs and gases were relaxed in r²SCAN+rVV10. RPBE, rev-vdW-DF2 and HSE06 are single points on the r²SCAN+rVV10 structures and lattice, and of those only rev-vdW-DF2 has dispersion. The cell keeps the untreated lattice, so a modified layer can be strained. Energies have no zero-point, thermal or spin–orbit terms, and none is a barrier. Each slab's energy had a search for lower electronic states, spin-polarised ones included (a lighter one in HSE06). Each gas is the lowest of a few shapes, in each functional's own lowest spin, which needn't be the measured ground state.", "starting_surface": "La₃₆O₅₄, over 120.3 Å². The slab was cut from the bulk crystal, with 2 layers of five planes, of which the lowest is held. Its back is bare and relaxed.", "search": "Basin hopping with short anneals, on the learned potentials PET-MAD-XS and PET-MAD-S (1.6), which have no spin, tried 11,518 structures, with the added atoms on the surface, in its bonds and beneath it. From the lowest, 400 more were tried on another learned potential. The lowest structures at a neighbouring coverage (after a further search) and with other added elements were also tried here, first on a learned potential. The structure shown was missed by this coverage's own search, and found by a further search from a neighbouring coverage's lowest. The surface's own atoms could move, but none was added or lost. A structure didn't count if a molecule had come off (but for a hydride that hydrogen bonds hold), if two like added atoms had bonded, if one lay among the held atoms, or if it stood over 6 Å above the starting top. DFT calculated 24 of them and relaxed 18, with PET-MAD-S choosing the optimiser's steps. The lowest in this cell needn't be the real surface's form, nor one that it can reach.", "known_errors": "This surface's values haven't been checked against measurements. On elemental metals, r²SCAN+rVV10 overbound 14 measured adatoms by a mean 12% of their bonds (0.41 eV), and RPBE erred by 5%. Against nine measured enthalpies of reactions among main-group gases, the bare electronic energies were off by a mean 2% (0.16 eV) in r²SCAN+rVV10, 8% in RPBE, 5% in rev-vdW-DF2 and 2% in HSE06. Against four of tungsten's fluorides, which also lack spin–orbit coupling, r²SCAN+rVV10 overbound by a mean 7% (0.9 eV). Removal energies haven't been checked against measurements, and aren't etch rates. They can jump by several eV between coverages, with how well the hole heals. Of about 1,600 whose remaining atoms another calculation also reached, a fifth were over 10% lower with the rest in its lowest known form. RPBE's removal energies can be far below the others'. In one test each on Si, TiN and HfO₂, relaxing the slabs in RPBE at its own volume raised them by 1, 5 and 19% (up to 0.65 eV), which closed under a fifth of that difference. A second search, twice as hard and from another seed, ended over 0.05 eV a cell above or below the first in 3 of 78 plain overlayers, and in 33 of 76 rebuilt layers. Those 33 differed by a median 3% of the mean reaction energy (0.04 eV), and four by over 10%. On the same structures and one k-point, VASP differed from our DFT code by a mean 0.7% in both 173 reaction energies (0.01 eV) and 100 removal energies (0.03 eV). Lower structures can still have been missed. A rebuilt layer's shift of levels depends on the structure that its search ended in, which all the methods share. In 76 such layers a second search moved it by a mean 22% (0.24 eV) in r²SCAN+rVV10, and by up to 2 eV, with a change of sign. It moved 78 plain overlayers' shifts by a mean 4%, and seven of those by 0.05 to 0.5 eV.", "lowest_structure_in_r²SCAN+rVV10": "Back bonds broken in the cell: 29. Added atoms that lie beneath a neighbour, other than H on N, O or a halogen: 1. Atoms other than H, N, O, S and halogens that lie over 1.2 Å from the starting places that they best match: 9 La (up to 3.6 Å; 2 lifted by over 1.5 Å, and at most 3.1). With so many moved, another matching of the atoms could give far fewer broken and new bonds. Still whole: 0 of the 7 HBr. New bonds among the surface's own atoms: 10 La–O.", "reaction_energies_eV (negative is downhill)": [{"reaction": "HBr(g) → HBr(surface, split or whole)", "mean_from_the_starting_surface": {"r²SCAN+rVV10": -2.34, "RPBE": -1.74, "rev-vdW-DF2": -2.08, "HSE06": -2.25}, "methods_on_its_sign": "they agree", "mean_from_4_to_7_in_the_cell": {"r²SCAN+rVV10": -2.05, "RPBE": -1.3, "rev-vdW-DF2": -1.78, "HSE06": -1.78}}], "taking_off_an_atom": {"about": "The energy to take one atom of the surface into the gas, alone or with ligands from within 5 Å. PET-MAD-S ranked up to 12 unlike atoms that have enough within that reach, mostly with only their own and the nearest others, and DFT relaxed what the easiest of those left behind. That had no further search, so each value is an upper bound on its reaction's energy in this cell. A lone atom was taken from a modified site. Bonds and moves are net changes, since a like atom can drop into the hole. Only these products were tried.", "from_this_surface": [{"leaves_as": "LaBr₃(g)", "its_unpaired_electrons_in_r²SCAN+rVV10": 0, "energy_eV": {"r²SCAN+rVV10": 7.71, "RPBE": 4.34, "rev-vdW-DF2": 7.0, "HSE06": 6.13}, "methods_on_the_sign": "they agree", "bonds_cut": {"La–O": 3, "La–Br": 5}, "net_bonds_gained_by_the_rest": {"La–Br": 2}, "its_ligands": "It had 2 of its 3 ligands, and took 1 from other atoms.", "atoms_tried": 7, "largest_move_of_the_rest_Å": 2.14, "with_the_rest_in_its_lowest_known_form": {"about": "Another calculation reached a lower structure of the remaining atoms, by taking LaBr₃ off the surface with added HBr (7 in the cell), in another structure of that surface. Getting there from this one may take several hops, which weren't calculated.", "energy_eV": {"r²SCAN+rVV10": 6.41, "RPBE": 5.24, "rev-vdW-DF2": 6.09, "HSE06": 6.1}}}, {"leaves_as": "H₂O(g)", "its_unpaired_electrons_in_r²SCAN+rVV10": 0, "energy_eV": {"r²SCAN+rVV10": 1.38, "RPBE": 0.68, "rev-vdW-DF2": 1.21, "HSE06": 1.11}, "methods_on_the_sign": "they agree", "bonds_cut": {"La–O": 2, "O–H": 1}, "its_ligands": "It had 1 of its 2 ligands, and took 1 from other atoms.", "atoms_tried": 6, "largest_move_of_the_rest_Å": 0.45}]}, "the_modified_layer": {"about": "All in r²SCAN+rVV10, as means over each group. For the surface's own atoms, two numbers are the values before and after the modification. Bonds are judged by distance. A back bond joins two of the starting surface's atoms, other than H and terminal groups, and counts as broken once it's 25% longer or another atom has gone into it. ICOHP (more negative for a stronger covalent bond, and not a bond energy) and the bond order ICOBI come from our DFT code's own, still provisional projection, and compare only between bonds of the same elements. Bader's charges are left out where their basins are in doubt. Löwdin's depend on the projection, and show only trends. An H on an anion can lie near enough to La to count as bonded to it, here and in the removals, which is only a contact.", "added_atoms": [{"atoms": "4 Br, bonded to 3 La", "height_over_those_Å": 1.77, "Bader_charge_e": -0.76, "Löwdin_charge_e": -0.36, "Br–La": {"length_Å": 3.219, "range_Å": [3.06, 3.46], "ICOHP_eV": -1.91, "ICOBI": 0.31}}, {"atoms": "2 Br, bonded to 2 La", "height_over_those_Å": 1.67, "Bader_charge_e": -0.75, "Löwdin_charge_e": -0.36, "Br–La": {"length_Å": 3.14, "range_Å": [2.98, 3.23], "ICOHP_eV": -2.19, "ICOBI": 0.37}}, {"atoms": "1 Br, bonded to 2 La, with at least one of those over 0.6 Å above it", "height_over_those_Å": 1.05, "Bader_charge_e": -0.76, "Löwdin_charge_e": -0.27, "Br–La": {"length_Å": 3.11, "range_Å": [3.08, 3.14], "ICOHP_eV": -2.06, "ICOBI": 0.29}}, {"atoms": "7 H, bonded to 1 O", "height_over_those_Å": 0.46, "Bader_charge_e": 0.57, "Löwdin_charge_e": 0.38, "H–O": {"length_Å": 0.968, "ICOHP_eV": -9.32, "ICOBI": 0.78}}], "lowest_and_highest_added_atom_over_the_starting_top_Å": [-0.89, 3.88], "mean_distance_to_the_nearest_like_added_atom_Å": {"H": 4.01, "Br": 3.87}, "the_surface's_atoms": [{"atoms": "5 La, bonded to 1 Br of the added atoms", "rise_Å": 0.36, "Bader_charge_e": [2.08, 2.1], "change_of_Löwdin_charge_e": -0.07, "back_bonds_an_atom": {"before": 6.4, "kept": 4.8, "broken": 1.6, "new": {"O": 0.8}}, "kept_back_bonds": {"to": "O", "length_Å": [2.482, 2.409], "ICOHP_eV": [-3.46, -3.69], "ICOBI": [0.508, 0.511]}}, {"atoms": "3 La, bonded to 2 Br of the added atoms", "rise_Å": 0.55, "Bader_charge_e": [2.09, 2.09], "change_of_Löwdin_charge_e": -0.12, "back_bonds_an_atom": {"before": 6.0, "kept": 4.0, "broken": 2.0, "new": {"O": 0.7}}, "kept_back_bonds": {"to": "O", "length_Å": [2.472, 2.401], "ICOHP_eV": [-3.68, -3.93], "ICOBI": [0.558, 0.559]}}, {"atoms": "2 lifted La, bonded to 2 Br of the added atoms", "rise_Å": 2.79, "Bader_charge_e": [2.09, 2.1], "change_of_Löwdin_charge_e": -0.05, "back_bonds_an_atom": {"before": 6.0, "kept": 3.0, "broken": 3.0}, "kept_back_bonds": {"to": "O", "length_Å": [2.473, 2.33], "ICOHP_eV": [-3.68, -4.58], "ICOBI": [0.557, 0.68]}}, {"atoms": "1 La, bonded to 3 Br of the added atoms", "rise_Å": 0.39, "Bader_charge_e": [2.09, 2.07], "change_of_Löwdin_charge_e": -0.14, "back_bonds_an_atom": {"before": 6.0, "kept": 4.0, "broken": 2.0}, "kept_back_bonds": {"to": "O", "length_Å": [2.535, 2.365], "ICOHP_eV": [-3.24, -4.17], "ICOBI": [0.497, 0.615]}}, {"atoms": "6 O, bonded to 1 H of the added atoms", "rise_Å": 0.5, "Bader_charge_e": [-1.38, -1.33], "change_of_Löwdin_charge_e": -0.02, "back_bonds_an_atom": {"before": 3.5, "kept": 2.5, "broken": 1.0, "new": {"La": 0.5}}, "kept_back_bonds": {"to": "La", "length_Å": [2.421, 2.516], "ICOHP_eV": [-4.05, -2.82], "ICOBI": [0.606, 0.377]}}, {"atoms": "1 lifted O, bonded to 1 H of the added atoms", "rise_Å": 5.6, "Bader_charge_e": [-1.43, -1.29], "change_of_Löwdin_charge_e": 0.04, "back_bonds_an_atom": {"before": 6.0, "kept": 2.0, "broken": 4.0}, "kept_back_bonds": {"to": "La", "length_Å": [2.724, 2.399], "ICOHP_eV": [-1.92, -3.87], "ICOBI": [0.314, 0.555]}}], "broken_back_bonds_in_the_cell": 29}, "levels_eV": {"about": "The edges are the highest filled and lowest empty levels on the mesh, from the vacuum over the top face. The whole slab's are often states of its untreated back, so the upper half's take only levels with a third or more of their weight above about the starting slab's middle, and can jump by 1 eV or more as a level crosses that share. They are a thin slab's, which may be surface states, and aren't the bulk's ionisation energy or electron affinity.", "edges": {"r²SCAN+rVV10": {"before": {"whole_slab": [-5.77, -1.34], "upper_half": [-5.77, -1.35]}, "after": {"whole_slab": [-6.07, -2.18], "upper_half": [-6.4, -2.18]}}, "HSE06": {"before": {"whole_slab": [-6.39, -1.05], "upper_half": [-6.39, -1.05]}, "after": {"whole_slab": [-6.65, -1.83], "upper_half": [-6.99, -1.83]}}}, "rise_of_the_vacuum_level_over_the_held_atoms'_potential": {"r²SCAN+rVV10": 0.29, "RPBE": 0.38, "rev-vdW-DF2": 0.24, "HSE06": 0.24}}, "other_structures": {"others_that_r²SCAN+rVV10_relaxed_to_within_0.01_to_0.2_eV_a_cell": 2, "some_with_other_sites_or_bonds (which needn't be the next lowest)": [{"r²SCAN+rVV10_energy_above_this_one_eV_a_cell": 0.32, "added_atoms": "7 Br bonded to 3 La; 5 H bonded to 1 O; 2 H bonded to 1 La and 1 O. Broken bonds of the surface's own: 10. New ones: 7."}]}, "structure": {"about": "Relaxed in r²SCAN+rVV10, in Cartesian Å, and without its 54 deepest atoms.", "cell": [[11.786, 0.0, 0.0], [-5.893, 10.207, 0.0], [0.0, 0.0, 30.0]], "added": ["H 5.98 5.95 16.16", "Br 2.38 9.98 15.95", "Br 3.76 4.47 14.64", "Br -1.43 8.09 14.47", "Br 1.84 0.85 14.41", "H 5.35 1.49 14.41", "Br 7.83 4.45 14.39", "H 9.99 1.18 14.34", "H -0.51 5.00 14.09", "H 3.19 8.61 11.58", "Br 5.14 6.53 11.55", "H 3.00 5.70 11.48", "H -3.92 8.21 11.46", "Br -3.10 6.18 11.39"], "others": ["O 5.86 6.81 15.76", "La 3.71 7.58 14.78", "La 7.32 7.57 14.13", "O 5.42 8.63 13.86", "O 5.62 1.36 13.49", "O 9.87 1.27 13.39", "O -0.19 4.77 13.21", "O 2.23 7.93 13.15", "La 7.66 0.15 12.86", "La 1.82 3.33 12.55", "La 0.37 7.00 12.07", "La 5.81 3.41 12.06", "O -4.04 8.97 12.05", "La 9.79 3.32 12.05", "La 3.97 0.09 12.05", "La 5.61 10.19 12.01", "O 7.74 2.17 11.59", "O 3.67 2.43 11.53", "O 0.12 9.29 11.53", "O 0.15 2.32 11.48", "O 2.12 5.35 11.25", "O 3.39 9.46 11.14", "O -0.03 6.75 9.87", "O 5.88 3.50 9.86", "O -1.96 3.45 9.84", "O -2.07 10.18 9.83", "O 5.91 10.14 9.77", "La 7.84 2.40 8.82", "La -0.14 9.01 8.81", "La 4.03 2.21 8.77", "La -0.11 2.18 8.77", "La 4.03 9.10 8.67", "La 1.87 5.74 8.67", "La -3.94 9.22 8.65", "La -1.84 5.60 8.64", "La 5.88 5.56 8.61"]}, "run_times": ["r²SCAN+rVV10 relaxation of the starting surface in our DFT code, with other functionals' single points (90 atoms): 2,592 s on 16 vCPUs (Intel Xeon).", "r²SCAN+rVV10 relaxations of a gas in our DFT code, with other functionals' single points, 3 runs (2 to 4 atoms): 69 to 800 s each on 8 vCPUs (AMD EPYC).", "relaxations with the treatment undone, on the learned potential PET-MAD-S (1.6): 24 s on 16 vCPUs (AMD EPYC 9755).", "HSE06 single points in our DFT code, from r²SCAN+rVV10's states, 2 runs (90 to 104 atoms): 48 to 106 s each on one H100.", "basin hopping on the learned potentials PET-MAD-XS and PET-MAD-S (1.6), 5 runs (104 atoms): 1,775 to 4,670 s each on 16 vCPUs (AMD EPYC, Intel Xeon).", "random changes to structures, with no calculation, 2 runs: 6 to 9 s each on 4 vCPUs (Intel Xeon).", "relaxations with a learned potential, and not DFT, 6 runs (104 atoms): 1 to 41 s each on one shared H100.", "r²SCAN+rVV10 relaxations of a coverage's candidates in our DFT code, with other functionals' single points, 2 runs (104 atoms): 2,051 to 3,214 s each on 16 vCPUs (AMD EPYC, AMD EPYC 9755).", "r²SCAN+rVV10 relaxations of the surfaces that products leave behind, in our DFT code, with other functionals' single points (100 atoms): 2,983 s on 16 vCPUs (AMD EPYC 9755)."]}